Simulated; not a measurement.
{"material": "Cd on Cd₂SeTe(001)", "family": "semiconductors under one contact", "design": {"semiconductor": "Cd2SeTe", "face": "(001)", "contact": "Cd"}, "name": "Cd on Cd₂SeTe(001)", "semiconductor": "Cd2SeTe", "semiconductor_face": "(001)", "contact": "Cd", "contact_structure": "hcp", "contact_space_group": "P6_3/mmc", "spin": "none, so any magnetic order is left out", "terminating_element": null, "segregated_element": null, "method": "Periodic cells of alternating semiconductor and contact, each with two interfaces and its own orientation of the contact, which takes the strain. The learned potential PET-MAD chose each cell's endings and arrangement. Our DFT code then relaxed all but the semiconductor's middle in r²SCAN (PAW, 480 eV). A barrier joins r²SCAN's Fermi level to the bulk's HSE06 band edges through the electrostatic potential in that middle, with spin–orbit coupling in the valence edge. It and the interface energy are means of the cell's two interfaces. The interface energy is against the bulk semiconductor and the strained contact, whose strain energy is the learned potential's, at the chemical potentials given, which are in the middle of any range that is left free, and against the pure element for any added atoms. That with no reservoir has each cell at the potentials that favour it least, of those that the two crystals allow with the difference between the two mixed elements held as given. A relaxation has settled once its forces are under 0.12 eV/Å and the next step promises under 0.03 eV, or once they are under 0.35 eV/Å and two steps have gained under 0.03 eV.", "check_against_measurements": {"summary": "The calculated electron barriers were compared with 84 published values, for cleanly laid metals and a few silicides on 16 semiconductors, and their difference between two semiconductors under one contact was 0.42 eV off (root mean square), or 0.38 eV without two partly finished cases. Diamond, SiC, GaN and ZnO were then set aside, as their barriers had been 0.6 to 1.2 eV off in separate checks of changing the contact, and on the other eleven it was 0.30 eV off, against 0.58 eV for predicting none, with barriers that were 0.16 eV too low on average, and nearly 0.4 eV on ZnS, ZnTe and CdTe. The difference between two contacts on one III–V crystal was worse than predicting none, and so was that between two nitrides or other such compounds on Si or Ge. On Ge, counting a later comparison, six of the seven contacts that were calculated under 0.35 eV measure 0.49 to 0.60. The ordered alloys, InAs, GaSb, AlSb, AlP, BP, BAs, BeTe, CdSe, the polar faces of CdS, compound contacts on any of these but Si and Ge, hole barriers, interface energies and the effect of changing the face are unchecked.", "properties": {"electron barrier": {"bar": "missed, with an error in a change of 0.42 eV, against a bar of 0.40 and 1.50 for predicting no change, once two partly finished cases are counted", "least_change_taken_as_resolved": "0.45 eV"}}, "failed": {"a barrier's change between two contacts on one III–V crystal": "an error in a change of 0.22 eV, against a bar of 0.40 and 0.17 for predicting no change", "a barrier's change between two nitrides or other such compounds on Si or Ge": "an error in a change of 0.36 eV, against a bar of 0.40 and 0.26 for predicting no change"}}, "notes": ["with one cell, the barrier is that of the arrangement found, and another search could give a different one", "every interface is clean and at 0 K; the search lets the outer 3 to 4 Å of each crystal mix, which for a reactive metal can take up most or all of the contact, as that may be only 11 Å thick", "the search is short and can miss the lowest arrangement, and the barriers have no image lowering or band bending", "the k-mesh is shifted to leave out the zone's centre, so states at a band's very edge aren't sampled; a negative barrier means that the Fermi level lies in the band, and its size is rough", "VASP supplied the band edges' small steps from the k-mesh to the true extrema, and the spin–orbit shift", "the two mixed elements' chemical potentials differ as the energies of formation of CdSe and CdTe do, or as nearly as the contact allows", "Cd₂SeTe is an ordered crystal, which stands for the alloy with equal parts", "a parent compound's calculated gap is 0.2 to 0.4 eV too narrow, so this crystal's is probably narrower than the real alloy's"], "caution": "Some of these results are doubtful; see the notes after them.", "electron_barrier_eV": -0.16, "hole_barrier_eV": 1.26, "hse06_band_gap_eV": 1.1, "interface_energy_J_per_m2": 0.42, "interface_energy_with_no_reservoir_J_per_m2": 0.42, "values_are": "means over the cells", "cells_without_a_result": 0, "barrier_standard_error_eV": 0.14, "barrier_standard_error_is": "from the 0.14 eV by which such a contact's cells usually scatter", "chemical_potentials_against_the_elements_eV": {"Cd": 0.0, "Se": -1.5, "Te": -1.11}, "cells": [{"contact_face": "(10-10)", "contact_strains_percent": [-1.5, -4.0], "area_angstrom2": 81.0, "formula": "Cd90Se16Te20", "electron_barrier_eV": -0.16, "hole_barrier_eV": 1.26, "interface_energy_J_per_m2": 0.42, "rough_electron_barriers_at_the_semiconductors_upper_and_lower_faces_from_the_field_in_its_middle_eV": [-0.06, -0.27], "k_mesh": [4, 2, 1], "largest_force_eV_per_angstrom": 0.043, "relaxation_settled": true, "thickest_mixed_layer_angstrom": 0.0, "contact_atoms": 53, "contact_atoms_over_3.6_angstrom_from_the_semiconductors": 37, "structure_from_the_learned_potential": {"lattice_angstrom": [[4.5, 4.501, 0.0], [-9.0, 9.002, 0.0], [0.924, -3.502, 44.293]], "species": ["Cd", "Cd", "Cd", "Cd", "Cd", "Cd", "Cd", "Cd", "Cd", "Cd", "Cd", "Cd", "Cd", "Cd", "Cd", "Cd", "Cd", "Cd", "Cd", "Te", "Te", "Te", "Te", "Cd", "Cd", "Cd", "Cd", "Se", "Se", "Se", "Se", "Cd", "Cd", "Cd", "Cd", "Te", "Te", "Te", "Te", "Cd", "Cd", "Cd", "Cd", "Se", "Se", "Se", "Se", "Cd", "Cd", "Cd", "Cd", "Te", "Te", "Te", "Te", "Cd", "Cd", "Cd", "Cd", "Se", "Se", "Se", "Se", "Cd", "Cd", "Cd", "Cd", "Te", "Te", "Te", "Te", "Cd", "Cd", "Cd", "Cd", "Se", "Se", "Se", "Se", "Cd", "Cd", "Cd", "Cd", "Te", "Te", "Te", "Te", "Cd", "Cd", "Cd", "Cd", "Cd", "Cd", "Cd", "Cd", "Cd", "Cd", "Cd", "Cd", "Cd", "Cd", "Cd", "Cd", "Cd", "Cd", "Cd", "Cd", "Cd", "Cd", "Cd", "Cd", "Cd", "Cd", "Cd", "Cd", "Cd", "Cd", "Cd", "Cd", "Cd", "Cd", "Cd", "Cd", "Cd", "Cd", "Cd"], "cartesian_positions_angstrom": [[-2.738, 10.419, -17.869], [-8.071, 8.672, -17.803], [-1.19, 4.939, -17.692], [-1.985, 7.696, -17.829], [-0.141, 2.302, -17.647], [2.844, 3.352, -15.214], [2.162, 6.115, -15.337], [-4.661, 6.779, -14.939], [-3.051, 4.455, -14.831], [-5.458, 9.514, -14.917], [-3.265, 11.754, -15.236], [-0.714, 6.727, -15.302], [-2.418, 9.006, -14.919], [0.501, 1.013, -14.911], [-0.05, 3.93, -14.84], [-6.793, 10.97, -12.687], [-2.204, 2.651, -12.659], [-2.307, 6.78, -12.884], [-2.187, 11.022, -12.669], [-0.048, 6.766, -11.08], [-4.501, 11.247, -11.029], [0.001, 2.259, -10.941], [-4.447, 6.753, -10.975], [0.008, 4.566, -9.278], [4.48, 4.474, -9.254], [-0.005, 8.966, -9.283], [-4.5, 9.023, -9.262], [-2.249, 9.003, -7.817], [-6.758, 9.0, -7.822], [2.239, 4.503, -7.81], [-2.251, 4.498, -7.828], [-2.25, 6.751, -6.324], [-2.25, 11.252, -6.324], [-6.75, 11.252, -6.324], [2.25, 6.751, -6.324], [0.0, 6.751, -4.631], [-4.5, 6.751, -4.631], [-4.5, 11.252, -4.631], [0.0, 2.25, -4.631], [0.0, 9.002, -2.94], [-4.5, 9.002, -2.94], [0.0, 0.0, -2.94], [0.0, 4.501, -2.94], [-2.25, 9.002, -1.47], [-6.75, 9.002, -1.47], [2.25, 4.501, -1.47], [-2.25, 4.501, -1.47], [-2.25, 6.751, 0.0], [-2.25, 11.252, 0.0], [-6.75, 11.252, 0.0], [2.25, 6.751, 0.0], [0.0, 6.751, 1.693], [-4.5, 6.751, 1.693], [-4.5, 11.252, 1.693], [0.0, 2.25, 1.693], [0.0, 9.002, 3.384], [-4.5, 9.002, 3.384], [0.0, 0.0, 3.384], [0.0, 4.501, 3.384], [-2.25, 9.002, 4.854], [-6.75, 9.002, 4.854], [2.25, 4.501, 4.854], [-2.25, 4.501, 4.854], [-2.25, 6.751, 6.324], [-2.25, 11.252, 6.324], [-6.75, 11.252, 6.324], [2.25, 6.751, 6.324], [-0.003, 6.748, 8.024], [-4.501, 6.749, 8.027], [-4.499, 11.248, 8.026], [-0.0, 2.249, 8.02], [-8.946, 9.002, 9.702], [-4.464, 4.497, 9.706], [-0.051, 4.496, 9.703], [-4.538, 8.998, 9.711], [2.251, 4.503, 11.121], [-2.25, 8.99, 11.147], [-2.256, 4.477, 11.249], [-6.747, 9.009, 11.253], [-2.234, 6.792, 12.644], [2.255, 6.664, 12.662], [-2.256, 11.186, 12.648], [2.252, 2.333, 12.646], [-4.493, 6.732, 14.357], [-0.009, 6.682, 14.406], [0.005, 2.283, 14.382], [-4.497, 11.307, 14.391], [-4.182, 4.455, 16.042], [-8.196, 9.076, 15.975], [-4.923, 9.03, 15.984], [-0.682, 4.481, 16.107], [1.818, 2.196, 18.261], [-1.26, 10.093, 18.351], [-6.557, 8.342, 18.256], [-0.42, 7.358, 18.495], [1.08, 4.973, 18.503], [-1.22, 2.601, 18.345], [-2.544, 5.162, 18.31], [-3.47, 7.864, 18.37], [-4.212, 10.635, 18.522], [3.966, 4.354, 18.637], [-0.519, 8.878, 21.206], [-5.805, 7.122, 20.989], [-7.075, 9.66, 20.963], [1.0, 3.36, 21.147], [0.275, 6.134, 21.257], [-2.756, 6.619, 21.048], [-3.568, 9.358, 21.212], [-4.822, 11.892, 21.312], [3.29, 5.614, 21.269], [-2.002, 3.862, 20.984], [-0.66, 10.321, 23.849], [-6.025, 8.531, 23.642], [2.135, 2.262, 23.72], [1.24, 4.979, 23.908], [0.348, 7.674, 23.945], [-2.914, 8.05, 23.841], [-3.77, 10.784, 23.941], [4.434, 4.52, 23.928], [-1.008, 2.714, 23.815], [-1.927, 5.391, 23.71], [-4.971, 7.396, 26.447], [-6.035, 10.015, 26.345], [2.065, 3.721, 26.44], [1.202, 6.425, 26.721], [0.444, 9.198, 26.621]]}, "structure_relaxed_in_r2scan": {"lattice_angstrom": [[4.5, 4.501, 0.0], [-9.0, 9.002, 0.0], [0.618, -3.585, 44.151]], "species": ["Cd", "Cd", "Cd", "Cd", "Cd", "Cd", "Cd", "Cd", "Cd", "Cd", "Cd", "Cd", "Cd", "Cd", "Cd", "Cd", "Cd", "Cd", "Cd", "Te", "Te", "Te", "Te", "Cd", "Cd", "Cd", "Cd", "Se", "Se", "Se", "Se", "Cd", "Cd", "Cd", "Cd", "Te", "Te", "Te", "Te", "Cd", "Cd", "Cd", "Cd", "Se", "Se", "Se", "Se", "Cd", "Cd", "Cd", "Cd", "Te", "Te", "Te", "Te", "Cd", "Cd", "Cd", "Cd", "Se", "Se", "Se", "Se", "Cd", "Cd", "Cd", "Cd", "Te", "Te", "Te", "Te", "Cd", "Cd", "Cd", "Cd", "Se", "Se", "Se", "Se", "Cd", "Cd", "Cd", "Cd", "Te", "Te", "Te", "Te", "Cd", "Cd", "Cd", "Cd", "Cd", "Cd", "Cd", "Cd", "Cd", "Cd", "Cd", "Cd", "Cd", "Cd", "Cd", "Cd", "Cd", "Cd", "Cd", "Cd", "Cd", "Cd", "Cd", "Cd", "Cd", "Cd", "Cd", "Cd", "Cd", "Cd", "Cd", "Cd", "Cd", "Cd", "Cd", "Cd", "Cd", "Cd", "Cd"], "cartesian_positions_angstrom": [[-2.568, 10.462, -17.768], [-7.852, 8.736, -17.701], [-1.097, 4.964, -17.624], [-1.824, 7.75, -17.854], [-0.026, 2.33, -17.542], [2.83, 3.335, -15.144], [2.146, 6.057, -15.187], [-4.758, 6.69, -14.91], [-3.007, 4.456, -14.916], [-5.518, 9.456, -14.857], [-3.328, 11.723, -15.212], [-0.675, 6.751, -15.298], [-2.518, 8.925, -14.934], [0.492, 0.978, -14.878], [-0.056, 3.904, -14.869], [-6.814, 10.925, -12.676], [-2.233, 2.911, -12.622], [-2.319, 6.653, -12.939], [-2.224, 11.178, -12.671], [-0.059, 6.759, -11.069], [-4.523, 11.247, -10.99], [-0.024, 2.268, -10.936], [-4.451, 6.736, -10.982], [0.017, 4.567, -9.274], [4.473, 4.49, -9.249], [-0.017, 8.953, -9.287], [-4.496, 8.997, -9.266], [-2.253, 9.002, -7.798], [-6.758, 8.999, -7.809], [2.239, 4.504, -7.786], [-2.256, 4.499, -7.816], [-2.25, 6.751, -6.324], [-2.25, 11.252, -6.324], [-6.75, 11.252, -6.324], [2.25, 6.751, -6.324], [0.0, 6.751, -4.631], [-4.5, 6.751, -4.631], [-4.5, 11.252, -4.631], [0.0, 2.25, -4.631], [0.0, 9.002, -2.94], [-4.5, 9.002, -2.94], [0.0, 0.0, -2.94], [0.0, 4.501, -2.94], [-2.25, 9.002, -1.47], [-6.75, 9.002, -1.47], [2.25, 4.501, -1.47], [-2.25, 4.501, -1.47], [-2.25, 6.751, 0.0], [-2.25, 11.252, 0.0], [-6.75, 11.252, 0.0], [2.25, 6.751, 0.0], [0.0, 6.751, 1.693], [-4.5, 6.751, 1.693], [-4.5, 11.252, 1.693], [0.0, 2.25, 1.693], [0.0, 9.002, 3.384], [-4.5, 9.002, 3.384], [0.0, 0.0, 3.384], [0.0, 4.501, 3.384], [-2.25, 9.002, 4.854], [-6.75, 9.002, 4.854], [2.25, 4.501, 4.854], [-2.25, 4.501, 4.854], [-2.25, 6.751, 6.324], [-2.25, 11.252, 6.324], [-6.75, 11.252, 6.324], [2.25, 6.751, 6.324], [0.001, 6.752, 8.022], [-4.498, 6.752, 8.024], [-4.497, 11.255, 8.023], [0.002, 2.253, 8.018], [-8.935, 9.008, 9.721], [-4.441, 4.501, 9.726], [-0.035, 4.5, 9.721], [-4.526, 9.004, 9.725], [2.266, 4.511, 11.125], [-2.231, 8.998, 11.139], [-2.234, 4.485, 11.254], [-6.732, 9.024, 11.25], [-2.209, 6.807, 12.662], [2.272, 6.667, 12.684], [-2.232, 11.194, 12.652], [2.276, 2.345, 12.67], [-4.473, 6.764, 14.354], [0.019, 6.705, 14.412], [0.028, 2.272, 14.392], [-4.46, 11.321, 14.384], [-4.02, 4.494, 16.042], [-8.113, 9.062, 15.998], [-5.022, 9.054, 15.998], [-0.837, 4.469, 16.036], [1.724, 2.145, 18.309], [-1.186, 10.112, 18.34], [-6.55, 8.323, 18.313], [-0.337, 7.379, 18.488], [0.994, 4.906, 18.481], [-1.346, 2.546, 18.41], [-2.43, 5.222, 18.312], [-3.406, 7.899, 18.311], [-4.187, 10.635, 18.516], [3.905, 4.297, 18.596], [-0.458, 8.913, 21.178], [-5.744, 7.129, 21.0], [-6.972, 9.678, 20.953], [1.017, 3.361, 21.178], [0.302, 6.15, 21.26], [-2.675, 6.66, 20.965], [-3.534, 9.376, 21.227], [-4.799, 11.916, 21.276], [3.302, 5.619, 21.231], [-1.964, 3.895, 20.99], [-0.606, 10.337, 23.852], [-6.089, 8.498, 23.638], [2.098, 2.241, 23.7], [1.262, 4.974, 23.897], [0.488, 7.715, 23.889], [-2.894, 8.081, 23.834], [-3.828, 10.77, 23.921], [4.381, 4.499, 23.897], [-0.949, 2.711, 23.725], [-1.866, 5.458, 23.627], [-5.11, 7.365, 26.448], [-6.167, 9.979, 26.278], [1.89, 3.652, 26.447], [1.041, 6.383, 26.603], [0.298, 9.167, 26.605]]}}], "notes_on_the_results": {"notes": ["in the cell part of the thin contact has sheared or left its crystal's sites, and the interface energy includes what that gained", "at electron barriers under 0.14 eV the Fermi level is inside r²SCAN's own conduction band, whose electrons may hold the barrier up", "along (001) this ordered alloy is a stack of pure planes, and the search tried only three of each face's four endings, so which parent compound's layer meets the contact, and a surplus of up to a plane, may come from that limit or from only a slight preference"]}, "run_times": ["structure search with the learned potential PET-MAD (126 atoms): 685 s on 16 vCPUs (AMD EPYC).", "r²SCAN relaxation in our DFT code (126 atoms): 432 s on 16 vCPUs (Intel Xeon).", "r²SCAN single point in our DFT code (126 atoms): 974 s on 16 vCPUs (Intel Xeon)."]}